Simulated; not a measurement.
{"formula": "SmSI", "space_group": "R-3m", "property": "Bader charges", "method": {"name": "r²SCAN+rVV10, with Bader's analysis of the density", "program": "our DFT code", "known_error": "In our tests on ten compounds of lanthanides with 4f in the core, our DFT code's charge on the lanthanide was 0.03 to 0.08 e higher than VASP's, and no other element's differed by more."}, "notes": ["A Bader charge is not an oxidation state: in a salt it's usually smaller, and in an alloy it also counts how the atoms share the space.", "Our own script averages the atoms' charges, and gives any maximum of the density on a bond between two like atoms of a non-metal or metalloid to those atoms.", "The values leave out spin–orbit coupling.", "The remaining notes are on the crystal's structure and ground state.", "Sm is calculated as trivalent, with its 4f electrons held in the core, so their moment and levels are left out. Its PAW file is pslibrary's, regenerated with an added f projector that was set by agreement with VASP.", "Sm's empty 4f level may really lie below the conduction band, and narrow the gap.", "The gap in r²SCAN+rVV10 is usually too narrow, unless a real 4f level lies inside it.", "With spin–orbit coupling a gap in r²SCAN+rVV10 is usually too narrow, so it needn't be nearer the real one than the gap without.", "The ground state's values with spin–orbit coupling are our DFT code's without it, plus the changes that VASP finds in r²SCAN, since our DFT code can't add it with our PAW files that hold 4f electrons in the core."], "caution": "The crystal's structure or ground state is in some doubt; see the notes after the results.", "values": {"mean_charges_e": {"Sm": 1.94, "S": -1.27, "I": -0.67}, "mean_basin_volumes_Å3": {"Sm": 18.6, "S": 28.8, "I": 50.1}}, "structure": {"cell": {"a": 4.552, "c": 32.735}, "sites": [["Sm", "6c", 0, 0, 0.1119], ["S", "6c", 0, 0, 0.1982], ["I", "6c", 0, 0, 0.3842]], "relaxed_in": "r²SCAN+rVV10", "starting_structure": "a measured one from the Crystallography Open Database"}, "ground_state": {"method": "r²SCAN+rVV10", "program": "our DFT code", "energy_above_hull_meV_per_atom": 0, "magnetic_order_without_4f_moments": "none"}, "notes_on_the_results": {"notes": ["The remaining notes are on the crystal's structure and ground state.", "The ground state's band edges weren't searched for again with spin–orbit coupling, so its gap with that may be too wide."]}, "run_times": {"this_property": ["Our DFT code, r²SCAN+rVV10 single point with Bader charges (6 atoms, 242 k-points): 20 s on 4 vCPUs (AMD EPYC)."]}}